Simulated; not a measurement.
{"formula": "BaTiO3", "space_group": "P4mm", "property": "a dopant's or impurity's charge states, levels and formation energy", "of": {"defect": "interstitial Au"}, "series": ["Guests between the atoms in BaTiO3 (P4mm)", "Au between the atoms in different crystals"], "results": {"r²SCAN": {"method": {"name": "r²SCAN supercell at one k-point, searched from several starting structures in PBEsol, corrected for its size, and set against HSE06's band edges, with the energies of the states that are stable or nearly so from a larger supercell of 130 atoms", "program": "VASP 6.6.1 for the supercells and the alignment of the band edges, and our DFT code for the host's permittivities, gap in HSE06 and competing phases, with our own scripts for the search, the relaxations and the size correction", "known_error": "As it's run here, against 10 measured levels of interstitials (all in Si or Ge), this method was 0.08 eV off on average, or 7% of the gap (18% at worst), where guessing mid-gap is 27% off. Any that it didn't find in the gap (2) count as at its edge. That passed our mark. As it's run here, against 33 measured levels of 4d and 5d metals on a site (21 in Si or Ge), this method was 0.18 eV off on average, or 14% of the gap (35% at worst), and mostly too high, where guessing mid-gap is 26% off. Any that it didn't find in the gap (5) count as at its edge. That passed our mark. The tests of the method as it's run here weren't blind: the calculation, and our rules for which values count, were refined after results on those cases had been seen, though nothing was fitted to them. Formation energies were checked only for 8 interstitial 3d metals in Si, and were 0.43 eV (16%) from measured ones on average, and mostly too low.", "formation_energies": "They are VASP's, all lowered by 0.62 eV, which is our DFT code's difference from it on single points at a charge of +3, each with its own elements. That is because VASP's PAW files here are lighter. The codes' difference can change with the guest's valence and bonds, so at another charge most of that shift may not apply."}, "values": {"host_band_gap_in_HSE06_eV": 3.31, "stable_charges": [3, 1], "further_charges_may_be_stable": true, "transition_levels": [{"charges": "+3/+1", "above_valence_band_eV": 2.33, "below_conduction_band_eV": 0.98}], "formation_energy_with_fermi_level_at_valence_band_top_eV": {"+3": -0.18, "+2": 2.19, "+1": 4.48}, "formation_energy_with_fermi_level_in_mid_gap_eV": null, "growth_for_these_energies": {"favours_the_defect": "most", "chemical_potentials_from_elements_at_0_K_eV": {"Au": 0.0}, "in_equilibrium_with": ["elemental Au"]}, "capture_of_a_carrier": {"charge_before": 1, "captures": "hole", "zero_phonon_line_eV": 2.29, "relaxation_energy_eV": null, "mean_phonon_energy_meV": null, "huang_rhys_factor": null, "classical_barrier_to_nonradiative_capture_eV": null, "emission_peak_if_radiative_eV": null, "emission_width_at_300_K_eV": null}}, "bader_charges": {"method": "Bader's partition of r²SCAN's density in our DFT code, on VASP's structures and spins, in units of e. They are usually much smaller than formal charges.", "by_the_cell's_charge": {"+3": {"guest": 1.05, "nearest_neighbours": [{"element": "O", "count": 4, "mean_charge": -1.14, "in_the_perfect_crystal": -1.3}]}, "+1": {"guest": 0.39, "nearest_neighbours": [{"element": "O", "count": 2, "mean_charge": -1.13, "in_the_perfect_crystal": -1.3}]}}}, "second_code": {"method": "Our DFT code repeated the stable states in r²SCAN as single points on VASP's structures and spins, with its own PAW files and its own energies of the elements. It then searched each for a lower electronic state, with the spin free and the atoms held. The structures, the band edges, any change in a larger supercell and any hydrogen-like estimate are taken from the first calculation, so those aren't checked.", "levels_above_valence_band": {"(+3/+1)": {"VASP_eV": 2.33, "dft_eV": 2.37, "difference_as_percent_of_the_gap": 1.1}}, "search_by_charge": {"+3": "It found no state more than 0.05 eV lower.", "+1": "It found no state more than 0.05 eV lower."}}, "g0w0": {"method": "Our DFT code ran G₀W₀ from r²SCAN, without spin–orbit coupling, on the host's own cell, with a k-mesh of 4×4×4, and on the defect's closed shells, with the supercell's 60 sites and one k-point. A closed shell's quasiparticle gives the level with the atoms held, and our own code corrects that for the cell's size, taking its charge as a point. VASP's energy of the relaxation that follows is added where an electron leaves, and subtracted where one arrives. A level that takes several electrons at once is the mean of its steps. These levels weren't converged in the cell's size or checked against measurements, and a d or f level can depend strongly on the functional from which G₀W₀ starts.", "host's_gap_eV": 3.32, "levels": {"(+3/+1)": {"r²SCAN's_level_as_percent_of_HSE06's_gap": 70, "no_value_in_G₀W₀": "A run gave no result."}}}}, "HSE06": {"method": {"name": "HSE06 supercell at one k-point, with the atoms relaxed from where r²SCAN left them after a search in PBEsol, and corrected for its size, with r²SCAN's changes of energy in a larger supercell of 130 atoms", "program": "Our DFT code, after the semilocal runs in VASP 6.6.1, with our own scripts for the search, the relaxations and the size correction", "known_error": "As it's run here, against 9 measured levels of interstitials (all in Si or Ge), this method was 0.13 eV off on average, or 12% of the gap (28% at worst), where guessing mid-gap is 26% off. Any that it didn't find in the gap (2) count as at its edge. That missed our pass mark, since it lacked over a fifth of the levels. It gave no value for 1 more. As it's run here, against 33 measured levels of 4d and 5d metals on a site (21 in Si or Ge), this method was 0.12 eV off on average, or 10% of the gap (32% at worst), and mostly too high, where guessing mid-gap is 26% off. Any that it didn't find in the gap (6) count as at its edge. That passed our mark. The tests of the method as it's run here weren't blind: the calculation, and our rules for which values count, were refined after results on those cases had been seen, though nothing was fitted to them."}, "values": {"host_band_gap_eV": 3.35, "stable_charges": null, "transition_levels": [{"charges": "+3/+1", "above_valence_band_eV": 2.31, "below_conduction_band_eV": 1.04}, {"charges": "+1/0", "above_valence_band_eV": null, "below_conduction_band_eV": null}]}}, "DD-RSH-CAM": {"method": {"name": "DD-RSH-CAM supercell at one k-point, with the atoms relaxed from where r²SCAN left them after a search in PBEsol, and corrected for its size, with r²SCAN's changes of energy in a larger supercell of 130 atoms", "program": "Our DFT code, after the semilocal runs in VASP 6.6.1, with our own scripts for the search, the relaxations and the size correction", "known_error": "As it's run here, against 9 measured levels of interstitials (all in Si or Ge), this method was 0.23 eV off on average, or 20% of the gap (54% at worst), and mostly too high, where guessing mid-gap is 26% off. Any that it didn't find in the gap (2) count as at its edge. That missed our pass mark, since it lacked over a fifth of the levels. It gave no value for 1 more. As it's run here, against 31 measured levels of 4d and 5d metals on a site (21 in Si or Ge), this method was 0.17 eV off on average, or 13% of the gap (32% at worst), and mostly too high, where guessing mid-gap is 25% off. Any that it didn't find in the gap (6) count as at its edge. That passed our mark. It gave no value for 2 more. The tests of the method as it's run here weren't blind: the calculation, and our rules for which values count, were refined after results on those cases had been seen, though nothing was fitted to them."}, "values": {"host_band_gap_eV": 4.31, "stable_charges": null, "transition_levels": [{"charges": "+3/+1", "above_valence_band_eV": 2.74, "below_conduction_band_eV": 1.57}, {"charges": "+1/0", "above_valence_band_eV": null, "below_conduction_band_eV": null}]}}}, "agreement": "This defect has no settled list of stable charges in HSE06 or DD-RSH-CAM, so the functionals aren't compared on those, or on whether it has donor or acceptor levels. The one level that can be compared is (+3/+1): r²SCAN, HSE06 and DD-RSH-CAM put it 70%, 69% and 64% of the way up their gaps, and differ by 6% of the gap. Levels that aren't settled in HSE06 and DD-RSH-CAM are left out of this comparison, and may differ more. These results aren't independent: the hybrids start from r²SCAN's structures and spins, or from each other's, and try no other charge, and r²SCAN takes HSE06's band edges.", "explaining_quantities": {"about": "These are for the first supercell, and the charges that came out stable, except those whose energy is only an estimate. Each functional relaxes from the last one's structure, and stops once it's predicted to gain under 8 meV more (16 in r²SCAN, after its first step), so distances may be a few hundredths of an Å off its own minimum, or still the last one's. One k-point can split bonds that should be equal, by as much as 6% for a soft centre in a narrow gap, and so a splitting of that size doesn't show a real distortion. A guest's move off its site may be false too. Orbitals are Kohn–Sham ones at the supercell's one k-point, which misses the band edges, and count from that functional's own valence-band top with no correction for the cell's charge, so they aren't transition levels. The nearest atoms needn't all be bonded.", "host_band_edges_on_r²SCAN's_structure_with_the_mean_potentials_aligned": {"r²SCAN": {"valence_band_top_eV": 0.0, "conduction_band_bottom_eV": 2.18}, "HSE06": {"valence_band_top_eV": -0.72, "conduction_band_bottom_eV": 2.58}}, "r²SCAN": {"moments_and_shares": "within VASP's atomic spheres", "by_charge": {"+3": {"nearest_atoms_Å": {"O": [1.99, 1.99, 1.99, 1.99]}, "largest_move_of_a_host_atom_Å": 0.69, "the_cell's_moment_μB": 0, "highest_filled_orbital": {"eV": -0.46, "percent_on_the_guest": 1}, "lowest_empty_orbital": {"eV": 2.31, "percent_on_the_guest": 46}}, "+1": {"nearest_atoms_Å": {"O": [1.95, 2.02, 2.55], "Ti": [2.38]}, "largest_move_of_a_host_atom_Å": 0.74, "the_cell's_moment_μB": 0, "highest_filled_orbital": {"eV": 0.03, "percent_on_the_guest": 24}, "lowest_empty_orbital": {"eV": 2.6, "percent_on_the_guest": 1}}}}, "HSE06": {"moments_and_shares": "Hirshfeld's and Voronoi's, in our DFT code", "by_charge": {"+3": {"is_settled": false, "nearest_atoms_Å": {"O": [1.97, 1.97, 1.97, 1.97]}, "largest_move_of_a_host_atom_Å": 0.72, "the_cell's_moment_μB": 0, "highest_filled_orbital": {"eV": -0.51, "percent_on_the_guest": 1}, "lowest_empty_orbital": {"eV": 3.66, "percent_on_the_guest": 0}}, "+1": {"is_settled": false, "nearest_atoms_Å": {"O": [1.95, 2.0, 2.62], "Ti": [2.4]}, "largest_move_of_a_host_atom_Å": 0.71, "the_cell's_moment_μB": 0, "highest_filled_orbital": {"eV": -0.04, "percent_on_the_guest": 18}, "lowest_empty_orbital": {"eV": 3.84, "percent_on_the_guest": 1}}}}, "DD-RSH-CAM": {"moments_and_shares": "Hirshfeld's and Voronoi's, in our DFT code", "by_charge": {"+3": {"is_settled": false, "nearest_atoms_Å": {"O": [1.96, 1.97, 1.96, 1.97]}, "largest_move_of_a_host_atom_Å": 0.71, "the_cell's_moment_μB": 0, "highest_filled_orbital": {"eV": -0.49, "percent_on_the_guest": 0}, "lowest_empty_orbital": {"eV": 4.65, "percent_on_the_guest": 2}}, "+1": {"is_settled": false, "nearest_atoms_Å": {"O": [1.95, 1.98, 2.71], "Ti": [2.4]}, "largest_move_of_a_host_atom_Å": 0.65, "the_cell's_moment_μB": 0, "highest_filled_orbital": {"eV": -0.1, "percent_on_the_guest": 21}, "lowest_empty_orbital": {"eV": 4.83, "percent_on_the_guest": 1}}}}}, "structure": {"host": {"relaxed_in": "r²SCAN", "relaxed_by": "our DFT code", "cell": {"a": 3.972, "c": 4.113}, "sites": [["Ba", "1a", 0, 0, 0], ["Ti", "1b", 0.5, 0.5, 0.4818], ["O", "1b", 0.5, 0.5, 0.0394], ["O", "2c", 0.5, 0, 0.5223]], "starting_structure": "a measured one from the Crystallography Open Database"}, "defect_in_r²SCAN": {"supercell_vectors_Å": [[-3.972, -7.944, -4.113], [3.972, -7.944, 4.113], [-7.944, 3.972, 4.113]], "the_16_nearest_atoms_from_the_guest_by_charge_Å": {"+3": [["O", -1.98, 0.0, 0.04], ["O", 1.99, 0.0, 0.06], ["O", 0.0, 1.98, 0.07], ["O", 0.01, -1.99, 0.03], ["Ba", 0.02, 0.03, 2.69], ["Ba", -0.03, -0.02, -2.69], ["Ti", 2.08, 2.08, -0.15], ["Ti", -2.09, -2.09, -0.15], ["Ti", 2.09, -2.09, -0.17], ["Ti", -2.1, 2.09, -0.16], ["O", 1.95, 1.96, -1.96], ["O", -1.98, 1.99, -1.97], ["O", -1.97, -1.98, -1.98], ["O", 1.99, -1.98, -1.99], ["O", -1.94, -1.94, 2.15], ["O", -1.98, 1.98, 2.21]], "+1": [["O", -0.84, 1.76, 0.01], ["O", 1.78, -0.97, 0.06], ["Ti", 1.93, 1.4, -0.1], ["O", -2.41, -0.83, 0.03], ["Ba", -0.51, -0.98, 2.48], ["Ba", -0.52, -0.99, -2.5], ["O", 1.65, 1.2, -1.91], ["Ti", -2.56, 1.11, -0.18], ["O", -0.41, -2.8, 0.04], ["O", 1.62, 1.19, 2.08], ["Ti", 1.56, -2.86, -0.13], ["O", -2.49, 1.11, -2.02], ["O", -2.43, 1.12, 2.19], ["O", 1.66, 3.18, 0.04], ["Ti", -2.36, -2.83, -0.14], ["O", 1.55, -2.84, -1.97]]}}}, "notes": {"on all the methods": ["By its imaginary polar vibration the perfect crystal would distort at 0 K, and these numbers are for the undistorted form.", "Charges from +3 to +1 were calculated, in a supercell of 60 atoms whose images lie 9.8 Å apart. There, at one mean-value k-point, away from Γ, VASP relaxed 91 defect structures with PBEsol, and then, with r²SCAN, the best at each charge that the defect held. A relaxation stops, often at its first step in the second functional, once it is predicted to gain under 4 meV more in the first or 8 meV in the second (16 after its first step), and that gain is counted. One that runs out of steps may have up to 50 meV left. The size correction (after Kumagai and Oba) uses a static permittivity taken as 21 to over 200 by axis. In our DFT code's perturbation theory with r²SCAN a polar vibration is imaginary, at 130i cm⁻¹, so the crystal has no static permittivity of its own, and that vibration is taken as real and very soft. Of the structures in PBEsol, 72 began from random places, at charges of +3, +2 and +1. An earlier best structure at each such charge was also relaxed further in PBEsol, towards a tolerance of 0.2 meV. Where PBEsol left other forms near the best there, the lowest few were relaxed in r²SCAN too. Last, two in PBEsol began from the best structure of a nearby charge. That stage found no clearly lower state that is counted. Since the first supercell's size can decide between close structures, three more of them, at a charge of +1, were relaxed in r²SCAN in a larger one too. For the charge +1 such a structure lies 0.12 eV (4% of HSE06's gap) below the earlier choice there, and 0.03 eV above it in the first supercell. It takes that one's place in both cells. A structure that was replaced didn't go on to the hybrids, in which it could be the lower.", "No charge more positive than +3 was calculated, though it may reach one, so a level may be missing, and the formation energy too high.", "Only its likeliest places and some random ones were calculated, so a lower one may have been missed.", "A guest that takes a host atom's site, and leaves that atom between the others, can count as this defect too, but the search often misses such forms. The values aren't compared with those of the two as separate defects, which may cost less.", "Only the nearest neighbours are listed, so longer bonds may be left out.", "Every value leaves out spin–orbit coupling, which in r²SCAN hardly changes the host's gap. It is strong in the 5d shell of Au, so any level or spin that involves that shell is less sure.", "The host was relaxed with its symmetry kept. On a coarser k-mesh that both codes took, VASP's gap with the supercell's PAW files differs from our DFT code's in HSE06 by −0.095 eV (−2.9%), and in DD-RSH-CAM by −0.104 eV (−2.4%). The conduction-band bottom is set by our DFT code's gap, so depths below it from VASP's cells would change by as much against VASP's own.", "DD-RSH-CAM's share of exact exchange comes from the electronic permittivity in r²SCAN, and wasn't made self-consistent. Fitted to the screening in the random-phase approximation on r²SCAN's bands, its inverse range is 1.45 Å⁻¹.", "The search can still miss a lower structure. In 91 settled defects of a random sample, twelve further random starting structures at each charge that they held lowered the least energy at some Fermi level by over 0.1 eV in 11, in r²SCAN's first supercell. The median of those falls was 0.4 eV (17% of the gap), and the largest 1.9 eV. Counting unstable charges too, 27 of 424 states fell by over 0.1 eV. This record's search had one more round than was tested there, and how often that still misses a structure wasn't measured.", "To scale any error here, 0.1 eV is 3% of this crystal's gap in HSE06. The tests and other runs of ours that the methods' notes cite mostly used earlier builds of the programs."], "on r²SCAN": ["Aligned by the mean electrostatic potential, HSE06's valence-band top lies 0.73 eV below r²SCAN's, and its conduction-band bottom 0.40 eV above r²SCAN's, whose gap is 2.18 eV with the supercell's settings. Unless it is said below, a deep level stays put while those edges move, so its depth changes by that edge's shift.", "With r²SCAN, VASP also relaxed the states that are stable or nearly so in a larger supercell, of 130 atoms whose images lie 12.6 Å apart, and corrected them likewise. That changed their energies by −0.13 eV at +3, −0.13 eV at +2 and −0.30 eV at +1. The results include those changes, while the structures and the relaxation that follows a capture are the first cell's. Any other charge takes the change of the nearest one that was repeated, or of that one's earlier structure where the larger cell chose another. Counting from the valence-band top, and with the structures that the larger cell chose, the first cell alone gave (+3/+2) at 2.37 eV; (+2/+1) at 2.45 eV; (+1/0) not settled. A still larger cell might move the formation energy by up to as much again, either way.", "The level (+3/+1) takes more than one electron at once, but there the charge +2 lies 0.04 eV higher, so near that a negative U isn't shown. It isn't known whether the defect can turn negative.", "At a charge of +3, it has 4 O at 1.99 Å. At a charge of +1, it has 2 O at 1.95 to 2.02 Å, and one O atom has moved 0.7 Å away from it.", "At a charge of +1 the defect can capture a hole from the valence-band top, which frees 2.29 eV. The atoms then move, by 14.2 amu^½ Å in mass-weighted distance. Any error in HSE06's gap passes into these energies. This capture is at the level (+2/+1), 2.29 eV above the valence-band top and 1.02 eV below the conduction-band bottom. That isn't among the levels above, since the state at a charge of +2 misses being stable by 0.04 eV where it comes nearest. In that state, with one unpaired electron and 39% of the atoms' spin on one Au, it has 4 O at 2.11 Å. With the atoms held, the captured hole's level lies near its band as the supercell's own run has that, which needn't be at the edge from which these energies count. So it may be mixed with that band's states, which would weaken the forces, and the relaxation energy, the phonons' energy, the Huang–Rhys factor, the barrier and any emission aren't settled. This isn't the light of a transition within Au's own d or f shells, which wasn't calculated. The hole is taken from its band's edge, though by this method it first traps itself in this crystal, by perhaps 0.20 eV, which would lower the zero-phonon line by as much. In our tests of an earlier version of this method in GaN, emission peaks were 0.15 to 0.9 eV too low, or 4 to 26% of its gap.", "Where Au has a partly filled d or f shell, its levels are less sure, since r²SCAN misplaces such a shell.", "These further numbers aren't settled. With a calculated band mass of 0.67 free-electron masses, a hydrogen-like model would bind the electron at a charge of 0 by under 0.01 eV.", "No charge more negative than +1 was calculated. The defect may rearrange again to take more carriers, so which of those are stable isn't known.", "These numbers aren't settled, and are only for information. With the Fermi level at the valence-band top, the formation energy came out at 7.78 eV or less at a charge of 0. A bound isn't a run's energy, but that of the next charge with a weakly bound carrier added. In mid-gap the formation energy came out at 4.78 eV.", "With the Fermi level less than 0.06 eV above the valence-band top its energy is below zero, so it would form until it had pushed the Fermi level back.", "In such a compound of Ti, HSE06's gap may be too wide as well as too narrow, and the levels' depths err with it. The edges' error also passes into the formation energies of charged states, and of those with a shallow or localised carrier.", "The chemical potentials rest on energies at 0 K in r²SCAN, by our DFT code, of the elements, the host and any competing phases, each relaxed within its symmetry and searched for lower magnetic states in small cells. Those phases were picked from lists of known and predicted crystals by earlier calculations and learned potentials' estimates, so one may have been missed. Unmeasured cells that seem to be only the host with a little of the guest weren't counted."], "on HSE06": ["Our DFT code then relaxed the perfect cell and three of the defect's structures in HSE06, on the same lattice. The perfect cell's atoms moved by up to 0.03 Å, which gained 0.16 eV, and the defect's structures were given the same moves beforehand. The valence-band top and the gap of 3.35 eV are HSE06's by our DFT code for the crystal's own cell, whose atoms were relaxed likewise, but on a k-mesh and with its symmetry kept. That widened the gap by 0.04 eV.", "The study in r²SCAN has these doubts. No charge more negative than +1 was calculated. The defect may rearrange again to take more carriers, so which of those are stable isn't known. The hybrid started only from its structures, so a level beside a charge of 0 isn't settled here either.", "At each structure's end our DFT code searched for a lower electronic state, with the net spin free. The atoms were held in that search, so it can miss a state that is lower only once they have moved. For the states that count it found none more than 0.03 eV lower.", "With r²SCAN, VASP also relaxed the states that are stable or nearly so in a larger supercell, of 130 atoms whose images lie 12.6 Å apart, and corrected them likewise. That changed their energies by −0.13 eV at +3, −0.13 eV at +2 and −0.30 eV at +1. HSE06 wasn't run in that cell, and its energies at those charges are given the same changes. Any other charge takes the change of the nearest one that was repeated, or of that one's earlier structure where the larger cell chose another.", "As the Fermi level rises through the gap, the defect's charge seems to go from +3 to +1, then 0. (+3/+1) lies 2.31 eV above the valence-band top and 1.04 eV below the conduction-band bottom. It takes more than one electron at once (negative U), and there the charge +2 lies 0.12 eV higher. (+1/0) isn't settled: at a charge of 0, its electron might trap itself in so polar a crystal, and no distortion that would trap it was calculated. It isn't known whether the defect can turn negative.", "Counting from the valence-band top, the study from r²SCAN's energies, in HSE06's gap of 3.31 eV on r²SCAN's structure, has (+3/+1) at 2.33 eV; (+1/0) not settled. Not all of that study's levels are settled.", "At a charge of +3, it has 4 O at 1.97 Å, and 2 Ba atoms have moved 0.6 to 0.7 Å away from it. At a charge of +1, it has 2 O at 1.95 to 2.00 Å, and one O atom has moved 0.7 Å away from it.", "The defect's own relaxation in HSE06 gained 0.06 eV at +3, 0.03 eV at +2 and 0.08 eV at +1.", "The following capture's numbers are only for information, and aren't settled, since one of its two states isn't counted as stable. At a charge of +1 the defect can capture a hole from the valence-band top, which frees 2.19 eV. The atoms then move, by 14.6 amu^½ Å in mass-weighted distance, and give 2.57 eV to phonons, which is more than that, so it gives off no light. Of that relaxation, 0.45 eV is the correction for the cell's size, mostly for the ions' polarisation beyond it. The motion and its forces are only those within the cell. By the forces that set off that motion, the phonons' mean energy is 23 meV, and so the Huang–Rhys factor is 109. The two states' parabolas cross 0.01 eV up, which is the classical barrier to capture without light. Any error in HSE06's gap passes into these energies. This capture is at the level (+2/+1), 2.19 eV above the valence-band top and 1.16 eV below the conduction-band bottom. That isn't among the levels above, since the state at a charge of +2 misses being stable by 0.12 eV where it comes nearest. In that state, with one unpaired electron and 39% of the atoms' spin on one Au, it has 4 O at 2.11 Å.", "Where Au has a partly filled d or f shell, its levels are less sure, since its starting structures and spins come from semilocal functionals, and a hybrid too can misplace such a shell.", "In such a compound of Ti, HSE06's gap may be too wide as well as too narrow, and the levels' depths err with it."], "on DD-RSH-CAM": ["Our DFT code then relaxed the perfect cell and three of the defect's structures in DD-RSH-CAM, on the same lattice. The perfect cell's atoms moved by up to 0.04 Å, which gained 0.24 eV, and the defect's structures were given the same moves beforehand. The valence-band top and the gap of 4.31 eV are DD-RSH-CAM's by our DFT code for the crystal's own cell, whose atoms were relaxed likewise, but on a k-mesh and with its symmetry kept. That widened the gap by 0.05 eV. DD-RSH-CAM's share of exact exchange falls from 100% at short range to 18% at long range, which is the inverse of the crystal's electronic permittivity, and is half way between at 0.3 Å. Where a band edge is made of d levels whose shell isn't full, DD-RSH-CAM's gap can be far too wide: by 1 to 3 eV in the monoxides from MnO to NiO (Liu et al., 2020, J. Phys.: Condens. Matter 32, 015502). In our tests it is 0.7 eV too wide in TiO₂, whose shell is empty, and in LiCoO₂, whose cobalt has no moment, it is 6.5 eV where HSE06 gives 4.2.", "The study in r²SCAN has these doubts. No charge more negative than +1 was calculated. The defect may rearrange again to take more carriers, so which of those are stable isn't known. The hybrid started only from its structures, so a level beside a charge of 0 isn't settled here either.", "At each structure's end our DFT code searched for a lower electronic state, with the net spin free. The atoms were held in that search, so it can miss a state that is lower only once they have moved. For the states that count it found none more than 0.03 eV lower.", "With r²SCAN, VASP also relaxed the states that are stable or nearly so in a larger supercell, of 130 atoms whose images lie 12.6 Å apart, and corrected them likewise. That changed their energies by −0.13 eV at +3, −0.13 eV at +2 and −0.30 eV at +1. DD-RSH-CAM wasn't run in that cell, and its energies at those charges are given the same changes. Any other charge takes the change of the nearest one that was repeated, or of that one's earlier structure where the larger cell chose another.", "As the Fermi level rises through the gap, the defect's charge seems to go from +3 to +1, then 0. (+3/+1) lies 2.74 eV above the valence-band top and 1.57 eV below the conduction-band bottom. It takes more than one electron at once, but there the charge +2 lies 0.08 eV higher, so near that a negative U isn't shown. (+1/0) isn't settled: at a charge of 0, its electron might trap itself in so polar a crystal, and no distortion that would trap it was calculated. It isn't known whether the defect can turn negative.", "Counting from the valence-band top, the study from r²SCAN's energies, in HSE06's gap of 3.3 eV, has (+3/+1) at 2.33 eV; (+1/0) not settled. That puts (+3/+1) 0.98 eV below HSE06's conduction-band bottom. Not all of that study's levels are settled.", "At a charge of +3, it has 4 O at 1.97 Å, and 2 Ba atoms have moved 0.6 to 0.7 Å away from it. At a charge of +1, it has 2 O at 1.95 to 1.98 Å.", "The defect's own relaxation in DD-RSH-CAM gained 0.09 eV at +3, 0.06 eV at +2 and 0.18 eV at +1.", "The following capture's numbers are only for information, and aren't settled, since one of its two states isn't counted as stable. At a charge of +1 the defect can capture a hole from the valence-band top, which frees 2.67 eV. The atoms then move, by 15.2 amu^½ Å in mass-weighted distance, and give 2.80 eV to phonons, which is more than that, so it gives off no light. Of that relaxation, 0.52 eV is the correction for the cell's size, mostly for the ions' polarisation beyond it. The motion and its forces are only those within the cell. By the forces that set off that motion, the phonons' mean energy is 23 meV, and so the Huang–Rhys factor is 122. The two states' parabolas cross 0.00 eV up, which is the classical barrier to capture without light. Any error in DD-RSH-CAM's gap passes into these energies. This capture is at the level (+2/+1), 2.67 eV above the valence-band top and 1.65 eV below the conduction-band bottom. That isn't among the levels above, since the state at a charge of +2 misses being stable by 0.08 eV where it comes nearest. In that state, with one unpaired electron and 36% of the atoms' spin on one Au, it has 4 O at 2.10 Å.", "Where Au has a partly filled d or f shell, its levels are less sure, since its starting structures and spins come from semilocal functionals, and a hybrid too can misplace such a shell."]}, "run_times": ["HSE06 single point, with a search for lower states, in our DFT code, 2 runs (60 to 61 atoms): 219 to 905 s each on 8 vCPUs (AMD EPYC, Intel Xeon).", "HSE06 relaxation, with a search for lower states, in our DFT code, 5 runs (60 to 61 atoms): 163 to 1,182 s each on 8 vCPUs (AMD EPYC, Intel Xeon).", "HSE06 band edges of the host in our DFT code (5 atoms): 8 s on 16 vCPUs (AMD EPYC).", "HSE06 relaxation of the host's own cell in our DFT code (5 atoms): 14 s on 8 vCPUs (AMD EPYC).", "HSE06 band edges of the host in our DFT code (5 atoms): 40 s on 8 vCPUs (Intel Xeon).", "DD-RSH-CAM single point, with a search for lower states, in our DFT code, 2 runs (60 to 61 atoms): 339 to 1,082 s each on 8 vCPUs (AMD EPYC, Intel Xeon).", "DD-RSH-CAM relaxation, with a search for lower states, in our DFT code, 5 runs (60 to 61 atoms): 299 to 2,447 s each on 8 vCPUs (AMD EPYC, Intel Xeon).", "DD-RSH-CAM band edges of the host in our DFT code (5 atoms): 9 s on 16 vCPUs (AMD EPYC).", "DD-RSH-CAM relaxation of the host's own cell in our DFT code (5 atoms): 21 s on 8 vCPUs (AMD EPYC).", "DD-RSH-CAM band edges of the host in our DFT code (5 atoms): 21 s on 8 vCPUs (AMD EPYC).", "HSE06 single point of a reference in our DFT code (1 atoms): 15 s on 8 vCPUs (AMD EPYC).", "r²SCAN single point, with a search for lower states, in our DFT code, 3 runs (60 to 61 atoms): 29 to 80 s each on 8 vCPUs (AMD EPYC).", "r²SCAN single point of a reference in our DFT code (1 atoms): 7 s on 8 vCPUs (Intel Xeon).", "G₀W₀ of the host in our DFT code (5 atoms): 9 s on 16 vCPUs (AMD EPYC).", "G₀W₀ of a doped supercell in our DFT code, 2 runs (61 atoms): 53 to 133 s each on 16 vCPUs (AMD EPYC, Intel Xeon)."]}